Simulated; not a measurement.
{"formula": "KBePuSe3", "space_group": "P2_1/m", "property": "relaxed structure and formation energy", "method": {"name": "r²SCAN+rVV10", "program": "dft", "known_error": "On compounds of Pa to Cm in our tests, with or without rVV10, it missed over 50 measured formation enthalpies by 0.07 to 0.08 eV per atom and 147 volumes by 2.2% on average."}, "notes": ["A learned potential took the relaxation's first steps, and DFT finished it. No distortion of lower symmetry was looked for, except any that an order of spins or orbitals brings, so the crystal may be unstable against one.", "The values with spin–orbit coupling rest on a further run, with no atom moved and the spins started along c. All the others leave it out. With Pa to Cm we haven't tested the coupling's effect on the formation energy against measurement, and it can differ much between functionals and between programs.", "The hull is built from a list of measured and predicted phases of these elements, in the same method. Most of those were relaxed by a learned potential and then loosely by DFT, which in a few left the potential's cell as it was.", "In our tests the cohesive energies of Th to Cm missed by up to 1 eV per atom.", "The density takes Pu's mass number as 244.", "A label such as Se1 counts that element's sites, in the structure's order.", "The formation energy is relative to bcc K, hcp Be, distorted δ-Pu (not its usual form, antiferromagnetic in r²SCAN+rVV10, unlike the real metal) and trigonal Se.", "Our list of phases has no other structure of this formula, so none was compared.", "A partly filled 5f shell has several states in r²SCAN, and a calculation can end in one that is up to 0.1 eV per atom above the lowest, with another gap and another ranking of the magnetic orders.", "The moments on plutonium are the spins alone, without the orbital moment, which opposes the spin and is usually as large or larger. The real moments on plutonium, and their order, may be quite different, or they may vanish. With five 5f electrons plutonium's real moment is about 1 μB at most, and with six it is zero, so a larger spin here doesn't mean a larger real moment.", "Plutonium has no stable isotope, so this crystal is radioactive.", "r²SCAN+rVV10 can choose the wrong magnetic order, or give one to a crystal that really has none."], "caution": "Some of these results are doubtful; see the notes after them.", "structure": {"cell": {"a": 9.231, "b": 4.04, "c": 9.243, "beta": 104.86}, "sites": [["K", "2e", 0.1919, 0.25, 0.2294], ["Be", "2e", 0.0736, 0.25, 0.6046], ["Pu", "2e", 0.6675, 0.25, 0.1536], ["Se", "2e", 0.1063, 0.25, 0.8471], ["Se", "2e", 0.5504, 0.25, 0.8312], ["Se", "2e", 0.8309, 0.25, 0.4779]], "relaxed_in": "r²SCAN+rVV10", "before_relaxation": {"source": "a calculated one from the Alexandria database", "space_group": "P2_1/m", "cell": {"a": 9.31, "b": 4.056, "c": 9.515, "beta": 106.94}, "sites": [["K", "2e", 0.1982, 0.25, 0.2295], ["Be", "2e", 0.0772, 0.25, 0.6022], ["Pu", "2e", 0.6694, 0.25, 0.1528], ["Se", "2e", 0.1078, 0.25, 0.8417], ["Se", "2e", 0.5448, 0.25, 0.8382], ["Se", "2e", 0.8295, 0.25, 0.4757]]}}, "values": {"formation_energy_eV_per_atom": -1.461, "energy_above_hull_meV_per_atom": 79, "cohesive_energy_eV_per_atom": 4.23, "band_gap_eV": 0.68, "gap_is_direct": false, "least_direct_gap_eV": 0.75, "density_g_per_cm3": 5.27, "volume_Å3_per_atom": 27.76, "magnetic_order": "ferromagnetic", "kind_of_order_is_decided_in_this_method": false, "net_moment_μB_per_formula_unit": 5.0, "formation_energy_with_spin_orbit_eV_per_atom": -1.446, "band_gap_with_spin_orbit_eV": 0.62, "dimensions_of_bonding": 3, "is_polar": false, "nearest_neighbours_Å": {"Be–Se": 2.18, "Pu–Se": 2.88, "K–Se": 3.28}, "neighbours": {"K": "7 Se at 3.28 to 3.43 Å", "Be": "4 Se (1 at 2.18, 1 at 2.25 and 2 at 2.41 Å) [BeSe₄ tetrahedron, uneven bonds, angles 103 to 114°]", "Pu": "6 Se at 2.88 to 2.99 Å [PuSe₆ octahedron, angles 80 to 97°]", "Se1": "1 Be at 2.18 Å, 2 Pu at 2.91 Å and 3 K (2 at 3.34 and 1 at 3.42 Å)", "Se2": "3 Pu (2 at 2.88 and 1 at 2.90 Å) and 2 K at 3.28 Å", "Se3": "3 Be (1 at 2.25 and 2 at 2.41 Å), 1 Pu at 2.99 Å and 2 K at 3.43 Å"}, "shortest_distances_of_other_pairs_Å": {"Be–Be": 2.88, "Be–Pu": 3.47, "K–Be": 3.79}, "lowest_mixture_of_other_formulas": [{"formula": "KPuSe2", "space_group": "R-3m", "share_of_atoms": 0.667, "formation_energy_eV_per_atom": -1.837, "structure_is_from": "Alexandria"}, {"formula": "BeSe", "space_group": "F-43m", "share_of_atoms": 0.333, "formation_energy_eV_per_atom": -0.943, "structure_is_from": "the Materials Project"}], "energy_above_that_mixture_meV_per_atom": 79}, "notes_on_the_results": {"notes": ["Through its 4 Se, Be shares edges with 2 Be and 2 Pu, and corners with 2 Be (Be–Se–Be 114°) and 1 Pu. Through its 6 Se, Pu shares edges with 2 Be and 4 Pu, and a corner with 1 Be. That count leaves out K.", "The magnetic order is undecided, since the lowest states are too close to rank with confidence.", "The band gap is indirect, from the zone-boundary point k = (0, 0, 0.5) to a point near k = (0.01, 0.37, 0.49). Both edges of the gap belong to the majority spin. The least direct gap within one spin lies at a point near k = (0.01, 0.45, 0.49). r²SCAN puts the filled 5f levels of plutonium too high and the empty ones too low, so the real gap may be much wider than r²SCAN's. Here k is in the reciprocal axes of the conventional cell.", "Spin–orbit coupling changes the gap by at most a third, and on average narrows the direct gaps by under a third of the least one, so the bands are taken not to be inverted by it."]}, "run_times": {"relaxation_and_ground_state": ["The learned potential PET-OMat, first guess at the structure, which DFT may not use (12 atoms): 10 s on 4 vCPUs (AMD EPYC).", "r²SCAN+rVV10 single point, 5 runs (12 atoms, spin-polarised): from 95 s (36 k-points, light settings) to 3.0 min (24 k-points) on 4 vCPUs (Intel Xeon), summing to 9.9 min.", "r²SCAN+rVV10 single point, 13 runs (spin-polarised): from 31 s (12 atoms, 48 k-points, light settings) to 8.8 min (48 atoms, 18 k-points, light settings) on 16 vCPUs (Intel Xeon), summing to 21 min.", "r²SCAN+rVV10 relaxation (12 atoms, 60 k-points, spin-polarised, 8 steps): 3.6 min on 16 vCPUs (AMD EPYC).", "r²SCAN+rVV10 single point with band energies, 3 runs (12 atoms, spin-polarised): from 40 s (36 k-points, bands at 17 k-points) to 1.9 min (112 k-points, bands at 137 k-points) on 16 vCPUs (Intel Xeon), summing to 4.0 min.", "r²SCAN+rVV10+SOC single point with band energies, 2 runs (12 atoms, 36 k-points): 3.2 min (bands at 17 k-points) and 36 min (with a search for the band edges over many further k-points) on 16 vCPUs (Intel Xeon).", "Together these used 19 vCPU-hours."]}}